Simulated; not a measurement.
{"formula": "Hf6IrGa2", "space_group": "P-62m", "property": "relaxed structure and formation energy", "method": {"name": "r²SCAN", "program": "dft", "known_error": "On alloys and other crystals with few anions or none in our tests, it missed measured formation enthalpies by 0.05 eV per atom and volumes by 1.5% on average. Its competing phases and elements may have used any of our builds. Put on one zero, their energies agreed within 0.13 meV per atom in nine of ten, but about one magnetic run in fifty ended in another state."}, "notes": ["A learned potential took the relaxation's first steps, and DFT finished it. No distortion of lower symmetry was looked for, except any that an order of spins or orbitals brings, so the crystal may be unstable against one.", "The values with spin–orbit coupling rest on a further run, with no atom moved. All the others leave it out.", "The hull is built from a list of measured and predicted phases of these elements, in the same method. Most of those were relaxed by a learned potential and then loosely by DFT, which in a few left the potential's cell as it was.", "In our tests the cohesive energies of 22 transition metals missed by 0.4 eV per atom on average, and a compound carries its elements' errors in proportion.", "The states at the Fermi level are averaged over about 0.1 eV.", "A label such as Hf1 counts that element's sites, in the structure's order.", "The formation energy is relative to hcp Hf, fcc Ir and α-Ga.", "Our list of phases has no other structure of this formula, so none was compared."], "structure": {"cell": {"a": 7.818, "c": 3.362}, "sites": [["Hf", "3f", 0.4, 0, 0], ["Hf", "3g", 0.738, 0, 0.5], ["Ir", "1a", 0, 0, 0], ["Ga", "2d", "1/3", "2/3", 0.5]], "relaxed_in": "r²SCAN", "before_relaxation": {"source": "a calculated one from the Alexandria database", "space_group": "P-62m", "cell": {"a": 7.872, "c": 3.353}, "sites": [["Hf", "3f", 0.3993, 0, 0], ["Hf", "3g", 0.7368, 0, 0.5], ["Ir", "1a", 0, 0, 0], ["Ga", "2d", "1/3", "2/3", 0.5]]}}, "values": {"formation_energy_eV_per_atom": -0.54, "energy_above_hull_meV_per_atom": 41, "cohesive_energy_eV_per_atom": 6.2, "band_gap_eV": 0.0, "states_at_fermi_level_per_eV_per_atom": 0.97, "unenhanced_sommerfeld_coefficient_mJ_per_K2_per_mol_of_atoms": 2.29, "density_g_per_cm3": 13.09, "volume_Å3_per_atom": 19.77, "magnetic_order": "none", "formation_energy_with_spin_orbit_eV_per_atom": -0.545, "band_gap_with_spin_orbit_eV": 0.0, "states_at_fermi_level_with_spin_orbit_per_eV_per_atom": 0.95, "dimensions_of_bonding": 3, "is_polar": false, "nearest_neighbours_Å": {"Hf–Ir": 2.65, "Hf–Ga": 2.92}, "neighbours": {"Hf1": "4 Ga at 2.92 Å, 1 Ir at 3.13 Å and 8 Hf (2 at 3.13, 4 at 3.22 and 2 at 3.36 Å)", "Hf2": "2 Ir at 2.65 Å (79° apart), 2 Ga at 2.92 Å and 10 Hf at 3.13 to 3.55 Å", "Ir": "9 Hf (6 at 2.65 and 3 at 3.13 Å)", "Ga": "9 Hf at 2.92 Å"}, "shortest_distances_of_other_pairs_Å": {"Ir–Ir": 3.36, "Ga–Ga": 3.36}, "lowest_mixture_of_other_formulas": [{"formula": "Hf2Ga", "space_group": "I4/mcm", "share_of_atoms": 0.667, "formation_energy_eV_per_atom": -0.466, "structure_is_from": "the Materials Project"}, {"formula": "Hf2Ir", "space_group": "Pnma", "share_of_atoms": 0.333, "formation_energy_eV_per_atom": -0.812, "structure_is_from": "OQMD"}], "energy_above_that_mixture_meV_per_atom": 41}, "notes_on_the_results": {"notes": ["The relaxed crystal is itself among the listed phases, one built by analogy with a form of Hf₆CoGa₂.", "No lower state came from starting with parallel or opposed spins."]}, "run_times": {"relaxation_and_ground_state": ["The learned potential PET-MAD, first guess at the structure, which DFT may not use (9 atoms): 18 s on 4 vCPUs (Intel Xeon).", "r²SCAN single point, 16 runs (9 atoms): from 16 s (63 k-points, spin-polarised) to 67 s (275 k-points, spin-polarised, light settings) on 4 vCPUs, summing to 8.9 min.", "r²SCAN single point, 3 runs (18 atoms, spin-polarised, light settings): from 18 s (150 k-points) to 36 s (198 k-points) on 16 vCPUs (AMD EPYC), summing to 80 s.", "r²SCAN relaxation (9 atoms, 275 k-points, 5 steps): 31 s on 4 vCPUs (AMD EPYC).", "r²SCAN relaxation (9 atoms, 735 k-points, 5 steps): 20 s on 16 vCPUs (AMD EPYC).", "r²SCAN single point with band energies (9 atoms, 300 k-points, bands at 144 k-points): 15 s on 16 vCPUs (AMD EPYC).", "r²SCAN single point with density of states (9 atoms, 144 k-points, 1,152-point k-mesh for the density of states): 27 s on 4 vCPUs (AMD EPYC).", "r²SCAN+SOC single point with density of states (9 atoms, 144 k-points, 1,152-point k-mesh for the density of states): 38 s on 16 vCPUs (AMD EPYC).", "Together these used 81 vCPU-minutes."]}}